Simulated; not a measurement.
{"formula": "Mo3Se4S2", "space_group": "P3m1", "property": "Seebeck coefficient against doping and temperature", "of": {"carriers": "electrons"}, "method": {"name": "Boltzmann equation at a constant relaxation time, on HSE06's bands with spin–orbit coupling, as our own script fitted them to its levels and r²SCAN's", "program": "The DFT code and BoltzTraP2 26.3.1", "known_error": "In our tests on 16 doped crystals with gaps under 1 eV in r²SCAN, it missed 66 measured coefficients by 20 μV/K in the median, and nine in ten by under 70."}, "notes": ["BoltzTraP2 interpolated the bands from 91 k-points that symmetry leaves distinct, and misses further points near the edges by about 5 meV.", "Each mass is that of one parabolic band with as many electrons and the same conductivity or Seebeck coefficient. Those are of the electrons alone, and count the undoped crystal's own among them.", "While one sign of carrier conducts, the coefficient depends on how the relaxation time changes with energy, and not on its length. The second set of values has scattering in proportion to the density of states, which in doped crystals missed measurements by more, nearly always falling short, and sometimes had the wrong sign.", "The highest power factor is sought among the dopings of 10¹⁷ to 10²¹ per cm³ that give the coefficient the carriers' own sign, and leave the Fermi level within 0.5 eV of the gap.", "Doping only moves the Fermi level in the static crystal's bands, which is crude at 10²¹ per cm³. Phonon drag and polarons are left out, and whether the crystal can be so doped or so heated isn't calculated."], "caution": "Some of these results are doubtful; see the notes after them.", "structure": {"cell": {"a": 3.258, "c": 19.924}, "sites": [["Mo", "1a", 0, 0, 0], ["Mo", "1a", 0, 0, 0.3496], ["Mo", "1b", "1/3", "2/3", 0.6691], ["Se", "1a", 0, 0, 0.5852], ["Se", "1a", 0, 0, 0.7532], ["Se", "1b", "1/3", "2/3", 0.084], ["Se", "1b", "1/3", "2/3", 0.916], ["S", "1b", "1/3", "2/3", 0.2729], ["S", "1b", "1/3", "2/3", 0.4265]], "relaxed_in": "r²SCAN+rVV10", "starting_structure": "a calculated one from the Alexandria database"}, "values": {"net_doping_per_cm3": [1e+18, 1e+19, 1e+20, 1e+21], "seebeck_coefficient_microvolt_per_K": {"300 K": [-476, -279, -94, -11], "600 K": [-538, -340, -144, -22], "900 K": [-362, -370, -178, -36]}, "seebeck_coefficient_with_scattering_by_density_of_states_microvolt_per_K": {"300 K": [-451, -259, -87, 0], "600 K": [-522, -325, -130, 6], "900 K": [-463, -354, -157, 8]}, "seebeck_coefficient_by_axis_microvolt_per_K": {"a": {"300 K": [-476, -279, -94, -11], "600 K": [-538, -340, -144, -21], "900 K": [-366, -370, -178, -34]}, "c": {"300 K": [-516, -321, -107, -152], "600 K": [204, -427, -282, -377], "900 K": [717, -16, -704, -337]}}, "conductivity_over_relaxation_time_1e18_per_ohm_m_s": {"300 K": [0.055, 0.55, 5.2, 28], "600 K": [0.052, 0.51, 4.9, 27], "900 K": [0.082, 0.48, 4.5, 26]}, "conductivity_over_relaxation_time_by_axis_1e18_per_ohm_m_s": {"a": {"300 K": [0.083, 0.82, 7.8, 42], "600 K": [0.077, 0.77, 7.4, 41], "900 K": [0.12, 0.72, 6.8, 39]}, "c": {"300 K": [2.7e-06, 2.8e-05, 0.00036, 0.036], "600 K": [6.5e-06, 3.6e-05, 0.00041, 0.2], "900 K": [0.0011, 0.00031, 0.0022, 0.48]}}, "undoped_seebeck_coefficient_microvolt_per_K": {"600 K": -248, "900 K": -164}, "undoped_seebeck_coefficient_with_scattering_by_density_of_states_microvolt_per_K": {"600 K": -569, "900 K": -409}, "undoped_seebeck_coefficient_by_axis_microvolt_per_K": {"a": {"600 K": -261, "900 K": -173}, "c": {"600 K": 862, "900 K": 695}}, "undoped_conductivity_over_relaxation_time_1e18_per_ohm_m_s": {"600 K": 0.0026, "900 K": 0.06}, "undoped_conductivity_over_relaxation_time_by_axis_1e18_per_ohm_m_s": {"a": {"600 K": 0.0039, "900 K": 0.089}, "c": {"600 K": 9.3e-05, "900 K": 0.0019}}, "undoped_carriers_of_each_sign_per_cm3": {"600 K": 3.4e+16, "900 K": 8.4e+17}, "fermi_level_above_the_conduction_band_bottom_eV": {"300 K": [-0.08, -0.02, 0.08, 0.5], "600 K": [-0.21, -0.09, 0.06, 0.49], "900 K": [-0.33, -0.18, 0.03, 0.47]}, "conductivity_mass_in_electron_masses": {"300 K": [0.51, 0.52, 0.54, 1.0], "600 K": [0.55, 0.55, 0.57, 1.0], "900 K": [0.59, 0.59, 0.62, 1.1]}, "seebeck_mass_in_electron_masses": {"300 K": [0.87, 0.86, 0.72, 0.36], "600 K": [0.71, 0.7, 0.62, 0.37], "900 K": [0.62, 0.61, 0.57, 0.4]}, "highest_power_factor_over_relaxation_time_1e10_W_per_m_K2_s": {"300 K": 5.8, "600 K": 11, "900 K": 14}, "doping_at_that_power_factor_per_cm3": {"300 K": 4e+19, "600 K": 7e+19, "900 K": 1e+20}, "seebeck_coefficient_at_that_power_factor_microvolt_per_K": {"300 K": -165, "600 K": -173, "900 K": -178}, "gap_of_these_bands_eV": 0.83}, "ground_state": {"method": "r²SCAN+rVV10", "program": "dft", "energy_above_hull_meV_per_atom": 20, "magnetic_order": "none"}, "notes_on_the_results": {"notes": ["The bands are r²SCAN's, corrected by a fit to HSE06's own levels at 35 k-points. Near the edges the fit misses a point that is left out of it by about 4 meV, on average.", "The bands have a gap of 0.83 eV, against a gap of 0.53 eV in r²SCAN with spin–orbit coupling. HSE06 was made self-consistent on a thin k-mesh, which can widen a narrow gap by about 0.05 eV.", "Within 0.3 eV of their bottom, the conduction bands have minima at H (2 valleys, in one spin–orbit branch) and at H (2 valleys, in one spin–orbit branch, 0.02 eV higher). Valleys with a barrier of under 15 meV between them count as one. Where the coupling parts the spins, a valley that is named for a point may lie beside it.", "The undoped crystal's own electrons and holes change the coefficient by 10 μV/K or more up to 10¹⁸ per cm³ at 900 K, and the second set's often at heavier doping and lower temperature too. Those values hang on the gap, and on giving electrons and holes the same relaxation time.", "The undoped values hang on the gap, and the coefficient above all on the assumption that electrons and holes have the same relaxation time. At 600 K they hold only for a perfect crystal, since a real one's defects can outnumber so few carriers. At 300 K the gap is too wide for the sums to give them.", "The values without an axis are for grains of all orientations side by side. It can conduct under 5% as well along c as it does at best, so the coefficient there is of little use, and a few carriers of the other sign can set it.", "The remaining notes are on the crystal's structure and ground state.", "The crystal lies 20 meV per atom above another structure of this formula, one from our own calculations in space group Cmcm.", "At its size, the gap in r²SCAN+rVV10 is typically 20 to 40% too narrow, by our tests, and can be under half the real one."]}, "run_times": {"this_property": ["r²SCAN single point, 2 runs (9 atoms): 12 s (98 k-points) and 15 s (288 k-points) on 4 vCPUs (AMD EPYC).", "r²SCAN single point with band energies, 3 runs (9 atoms, 144 k-points): from 11 s (bands at 9 k-points) to 27 s (bands at 105 k-points) on 4 vCPUs (AMD EPYC), summing to 55 s.", "r²SCAN+SOC single point with band energies, 5 runs (9 atoms, 144 k-points): from 12 s (bands at 5 k-points) to 24 s (bands at 55 k-points) on 16 vCPUs (AMD EPYC), summing to 76 s.", "Gaussian-process model of a hybrid's correction to the bands, 3 runs: 1 s each on 4 vCPUs (Intel Xeon), summing to 3 s.", "HSE06+SOC single point with band energies, 2 runs (9 atoms, 25 k-points, light settings): 2.6 min (bands at 12 k-points) and 4.5 min (bands at 18 k-points) on 16 vCPUs (AMD EPYC).", "BoltzTraP2, band interpolation and Boltzmann transport (9 atoms, 14 bands, 91 irreducible k-points): 5 s on 4 vCPUs (Intel Xeon).", "BoltzTraP2, band interpolation and search for valleys (9 atoms, 14 bands, 91 irreducible k-points): 3 s on 4 vCPUs (Intel Xeon).", "Together these used 2.3 vCPU-hours."]}}